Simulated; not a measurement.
{"formula": "CaFeZnP", "space_group": "P4/nmm", "property": "magnetic moments under pressure", "method": {"name": "r²SCAN, from cells of slightly less and more volume with the shape and atoms relaxed, at 0 K", "program": "dft", "known_error": "In our tests of r²SCAN on three strongly magnetic metals, the net moment's fall with pressure was within 12% of the measured one in two of them, but three times too small in YFe₂, and in 29 crystals whose d ln m/d ln V was 1 or more, another meta-GGA found no magnetic order in half, and typically differed by a factor of two in the rest."}, "notes": ["The remaining notes are on the crystal's structure and ground state.", "r²SCAN puts the magnetic metals Cr, Fe and Co too low in energy beside many of their compounds, so one that has been made can seem unstable, most of all where that element is among its competing phases.", "In square sheets of Fe in tetrahedra, r²SCAN gives moments that are too large, and often a gap. Real crystals with such sheets are mostly metals, with smaller moments or, as in FeSe and LiFeAs, no magnetic order.", "r²SCAN can give a metal moments that are too large, or that the real one lacks, and can choose the wrong order."], "caution": "The crystal's structure or ground state is in some doubt; see the notes after the results.", "values": {"log_moment_slope_with_log_volume": 1.09, "hydrostatic_bulk_modulus_GPa": 55.4}, "structure": {"origin_choice": 2, "cell": {"a": 3.725, "c": 10.863}, "sites": [["Ca", "2c", 0.25, 0.25, 0.2467], ["Fe", "2a", 0.75, 0.25, 0], ["Zn", "2b", 0.75, 0.25, 0.5], ["P", "2c", 0.25, 0.25, 0.8778]], "relaxed_in": "r²SCAN", "starting_structure": "a calculated one from the Alexandria database"}, "ground_state": {"method": "r²SCAN", "program": "dft", "energy_above_hull_meV_per_atom": 192, "magnetic_order": "antiferromagnetic"}, "notes_on_the_results": {"notes": ["With 2% less and more volume (steps of 0.02 in ln V), and the shape and atoms relaxed, in the same magnetic order, the pressure changes by +1.15 and −1.07 GPa, which is a bulk modulus of 55.4 GPa. Each 1% of volume changes a by 0.29% and c by 0.41%.", "The integral of the spin density's size, which is 0.68 μB per atom, changes by −2.29% when squeezed and by +2.05% when stretched, so d ln m/d ln V is 1.09.", "The remaining notes are on the crystal's structure and ground state.", "In its magnetic order, a distortion strains the crystal by up to 1.2%, which is averaged out in the structure that is given."]}, "run_times": {"this_property": ["r²SCAN relaxation in a fixed cell, 8 runs (16 atoms, 294 k-points, spin-polarised): from 18 s (1 step) to 73 s (3 steps) on 16 vCPUs, summing to 6.6 min."]}}